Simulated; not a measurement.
{"formula": "Au3In2", "space_group": "P-3m1", "property": "relaxed structure and formation energy", "method": {"name": "r²SCAN", "program": "dft", "known_error": "On alloys and other crystals with few anions or none in our tests, it missed measured formation enthalpies by 0.05 eV per atom and volumes by 1.5% on average."}, "notes": ["A learned potential took the relaxation's first steps, and DFT finished it. No distortion of lower symmetry was looked for, except any that an order of spins or orbitals brings, so the crystal may be unstable against one.", "The values with spin–orbit coupling rest on a further run, with no atom moved. All the others leave it out.", "The hull is built from a list of measured and predicted phases of these elements, in the same method. Most of those were relaxed by a learned potential and then loosely by DFT, which in a few left the potential's cell as it was.", "In our tests the cohesive energies of 22 transition metals missed by 0.4 eV per atom on average, and a compound carries its elements' errors in proportion.", "The states at the Fermi level are averaged over about 0.1 eV.", "A label such as Au1 counts that element's sites, in the structure's order.", "The formation energy is relative to fcc Au and tetragonal In.", "Our list of phases has no other structure of this formula, so none was compared."], "caution": "Some of these results are doubtful; see the notes after them.", "values": {"formation_energy_eV_per_atom": -0.218, "energy_above_hull_meV_per_atom": 7, "cohesive_energy_eV_per_atom": 3.23, "band_gap_eV": 0.0, "states_at_fermi_level_per_eV_per_atom": 0.26, "unenhanced_sommerfeld_coefficient_mJ_per_K2_per_mol_of_atoms": 0.62, "density_g_per_cm3": 12.85, "volume_Å3_per_atom": 21.21, "magnetic_order": "none", "formation_energy_with_spin_orbit_eV_per_atom": -0.223, "band_gap_with_spin_orbit_eV": 0.0, "states_at_fermi_level_with_spin_orbit_per_eV_per_atom": 0.26, "dimensions_of_bonding": 3, "is_polar": false, "nearest_neighbours_Å": {"Au–In": 2.76, "Au–Au": 2.89}, "neighbours": {"Au1": "6 Au at 2.89 Å and 6 In at 3.24 Å", "Au2": "5 In (3 at 2.76, 1 at 2.78 and 1 at 2.96 Å) and 3 Au at 2.89 Å", "In": "8 Au at 2.76 to 3.24 Å and 3 In at 3.36 Å"}, "lowest_mixture_of_other_formulas": [{"formula": "AuIn", "space_group": "Cmcm", "share_of_atoms": 0.629, "formation_energy_eV_per_atom": -0.28, "structure_is_from": "our own calculations"}, {"formula": "Au10In3", "space_group": "P6_3/m", "share_of_atoms": 0.371, "formation_energy_eV_per_atom": -0.131, "structure_is_from": "the Materials Project"}], "energy_above_that_mixture_meV_per_atom": 7}, "structure": {"cell": {"a": 4.616, "c": 5.748}, "sites": [["Au", "1a", 0, 0, 0], ["Au", "2d", "1/3", "2/3", 0.1944], ["In", "2d", "1/3", "2/3", 0.6786]], "relaxed_in": "r²SCAN", "before_relaxation": {"source": "a calculated one from the Materials Project", "space_group": "P-3m1", "cell": {"a": 4.62, "c": 5.746}, "sites": [["Au", "1a", 0, 0, 0], ["Au", "2d", "1/3", "2/3", 0.1935], ["In", "2d", "1/3", "2/3", 0.6783]]}}, "notes_on_the_results": {"notes": ["In a separate calculation of its elastic constants at 0 K, a strain lowered the structure's energy, so it came out mechanically unstable. These values are for it undistorted.", "The relaxed crystal is itself among the listed phases, one from the Materials Project, and the Materials Project or the COD lists a sample in its space group.", "No lower state came from starting with parallel spins."]}, "run_times": {"relaxation_and_ground_state": ["r²SCAN single point, 5 runs (5 atoms): from 5 s (384 k-points, light settings) to 24 s (972 k-points) on 4 vCPUs, summing to 63 s.", "r²SCAN relaxation (5 atoms, 448 k-points, 5 steps): 28 s on 4 vCPUs (AMD EPYC).", "r²SCAN single point with band energies (5 atoms, 525 k-points, bands at 231 k-points): 12 s on 4 vCPUs (AMD EPYC).", "r²SCAN single point with density of states (5 atoms, 240 k-points, 1,920-point k-mesh for the density of states): 8 s on 4 vCPUs (AMD EPYC).", "r²SCAN+SOC single point with density of states (5 atoms, 240 k-points, 1,920-point k-mesh for the density of states): 23 s on 16 vCPUs (AMD EPYC).", "Together these used 14 vCPU-minutes."]}}